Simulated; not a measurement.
{"material": "amorphous C₈₃H₁₇ at 1.867 g/cm³", "family": "covalent amorphous films", "design": {"base": "C", "second": "H", "second_percent": 17, "third": null, "third_percent": 0, "fourth": null, "fourth_percent": 0, "packing": 60}, "nominal_atomic_percent": {"C": 83.0, "H": 17.0}, "method": "One cell of this glass, which learned potentials quenched from the melt and DFT then relaxed. One cell's values scatter about the glass's. Springs hindered gas molecules from forming while it was hot, and where there is Si they also hinder any O from bonding to C or H. The density is an input. So fast a quench leaves far more dangling bonds than a real film has, and the composition may really crystallise or unmix. VASP then calculated the cells in r²SCAN+rVV10 at one k-point, without spin. A cell counts as relaxed if no force is over 0.15 eV/Å. A learned potential proposes how the ions follow a strain or a field, and directions in which it slides are pinned. That can leave one cell's modulus a fifth too high. The moduli are Voigt's averages, an upper bound. Neighbours are counted within 0.4 Å of the sum of their covalent radii but not across four-membered rings, and their means are over the atoms other than hydrogen. The mean bond length averages each kind of bond's median, and leaves out bonds to hydrogen. The formation energy is from the elements' crystals and molecules, whose runs had their own cutoff and k-meshes, with no correction. The electrons' responses are plain r²SCAN's. The spectrum is of independent electrons on a finer mesh, with the empty bands raised by HSE06's shift. The index is at 633 nm, from ε∞ in a finite field, with that spectrum's dispersion. A defect's absorption can pull a cell's index below √ε∞.", "check_against_measurements": {"summary": "Against measurements on deposited films, at their measured densities, this method's mean error, and its root-mean-square error in a change, were: Young's modulus 15% high and 31% (9 cases, and 4 with no value); index 31% high and 76% (10 cases, and 7 with no value); dielectric constant κ 4% low and 23% (13 cases, and 1 with no value). Over amorphous materials of all sorts, they were 1% high and 2% for 50 bond lengths, and 1% high and 13% for 53 coordination numbers. The index did no better than predicting no change. No formation energy or thermal conductivity was compared.", "properties": {"Young's modulus": {"bar": "missed, with an error in a change of 31%, against a bar of 22% and 143% for predicting no change", "least_change_taken_as_resolved": "37%"}, "dielectric constant κ": {"bar": "missed, with an error in a change of 23%, against a bar of 15% and 40% for predicting no change", "least_change_taken_as_resolved": "27%"}, "mean bond length": {"bar": "missed, with an error in a change of 2.7% among films, against a bar of 2% and 22% for predicting no change", "least_change_taken_as_resolved": "4%"}, "mean coordination number": {"bar": "missed, with an error in a change of 13% (15% among films), against a bar of 10% and 69% for predicting no change", "least_change_taken_as_resolved": "17%"}}, "failed": {"refractive index": "an error in a change of 76%, against a bar of 3.5% and 18% for predicting no change"}}, "atoms_in_the_cell": {"C": 96, "H": 20}, "density_g_per_cm3": 1.867, "youngs_modulus_gpa": 156.601, "mean_coordination": 3.167, "mean_bond_length_angstrom": 1.445, "formation_energy_ev_per_atom": 0.446, "pressure_gpa": 2.685, "bulk_modulus_gpa": 121.918, "shear_modulus_gpa": 60.891, "failures": [], "structure_from_the_learned_potential": {"cubic_cell_side_angstrom": 10.143, "positions_angstrom": {"C": [[5.778, 0.021, 9.897], [3.401, 9.358, 6.043], [2.79, 1.231, 7.201], [9.495, 3.081, 8.264], [3.95, 8.266, 1.921], [2.646, 5.744, 6.263], [1.854, 4.557, 4.22], [2.06, 9.155, 0.548], [5.412, 4.306, 8.174], [6.919, 2.137, 9.728], [9.702, 5.97, 0.912], [7.651, 3.091, 3.748], [7.053, 9.667, 0.169], [1.082, 2.572, 6.504], [0.262, 1.742, 5.644], [6.155, 7.572, 0.933], [3.732, 10.127, 4.965], [8.203, 1.463, 9.618], [4.878, 8.201, 0.843], [6.069, 7.817, 5.096], [6.768, 3.927, 1.524], [0.496, 3.338, 7.501], [9.112, 1.79, 8.576], [3.839, 4.827, 6.44], [7.035, 8.723, 3.191], [3.754, 7.931, 6.198], [3.605, 3.903, 1.7], [0.28, 4.826, 0.705], [4.305, 4.526, 4.967], [3.5, 3.516, 7.116], [4.479, 3.197, 8.038], [1.39, 7.767, 6.903], [9.586, 0.742, 7.669], [9.614, 6.294, 4.569], [0.351, 6.085, 5.588], [5.289, 2.927, 3.386], [9.424, 6.832, 7.735], [1.215, 9.119, 7.135], [2.632, 8.866, 1.822], [3.164, 3.72, 4.256], [1.397, 0.197, 3.596], [9.184, 7.859, 2.322], [8.075, 6.279, 7.683], [9.931, 1.823, 4.226], [1.149, 4.325, 1.726], [4.266, 1.787, 3.259], [0.738, 9.348, 0.154], [0.987, 4.775, 3.133], [5.013, 5.321, 7.272], [3.227, 9.723, 9.867], [8.471, 2.004, 4.385], [10.083, 8.92, 9.114], [7.25, 8.371, 0.612], [4.499, 8.512, 3.249], [9.605, 6.432, 2.228], [6.857, 3.843, 4.802], [5.853, 8.411, 3.847], [8.276, 0.224, 0.059], [8.15, 1.373, 5.568], [5.745, 1.396, 9.427], [6.469, 6.271, 1.395], [1.592, 5.365, 5.398], [2.652, 7.141, 6.6], [6.72, 3.49, 0.067], [3.545, 9.255, 3.855], [9.672, 7.495, 8.987], [8.409, 7.208, 4.564], [9.276, 7.037, 0.064], [7.154, 6.568, 6.736], [4.43, 4.879, 1.213], [3.883, 3.212, 2.954], [2.586, 2.505, 6.465], [5.682, 6.43, 6.848], [10.053, 5.745, 3.319], [2.33, 9.45, 3.073], [6.597, 2.834, 2.61], [0.256, 6.869, 6.806], [5.543, 3.727, 4.605], [7.343, 7.256, 5.475], [2.302, 3.853, 1.131], [3.753, 1.03, 8.12], [3.074, 2.446, 5.08], [2.491, 9.896, 7.112], [8.735, 8.162, 0.891], [5.065, 7.417, 6.016], [9.4, 9.398, 0.288], [0.079, 9.693, 7.886], [3.667, 1.371, 4.543], [3.449, 9.749, 8.37], [9.358, 1.164, 6.302], [5.81, 5.099, 1.523], [4.668, 1.92, 8.655], [6.324, 4.151, 9.156], [0.364, 1.071, 3.209], [4.663, 9.356, 0.075], [8.206, 8.009, 3.427]], "H": [[7.771, 4.332, 1.674], [9.08, 3.874, 8.864], [0.473, 4.491, 9.847], [7.154, 1.28, 5.979], [7.008, 9.438, 2.395], [7.53, 6.156, 1.532], [4.474, 1.082, 2.464], [4.216, 9.022, 8.119], [8.407, 3.772, 3.349], [1.541, 0.28, 4.666], [3.102, 0.637, 10.142], [1.065, 4.219, 7.789], [10.1, 8.434, 2.522], [7.692, 5.897, 8.623], [4.403, 5.498, 4.465], [10.057, 1.059, 2.221], [6.74, 1.844, 2.176], [2.269, 3.788, 0.048], [7.357, 4.415, 5.569], [3.987, 5.586, 0.518]]}}, "structure_relaxed_by_dft": {"cubic_cell_side_angstrom": 10.143, "positions_angstrom": {"C": [[5.743, 10.142, 9.887], [3.403, 9.391, 6.041], [2.792, 1.264, 7.215], [9.522, 3.106, 8.323], [3.932, 8.265, 1.916], [2.671, 5.756, 6.272], [1.876, 4.58, 4.212], [2.007, 9.096, 0.548], [5.404, 4.344, 8.195], [6.928, 2.111, 9.731], [9.682, 5.929, 0.885], [7.667, 3.084, 3.71], [7.019, 9.607, 0.108], [1.082, 2.61, 6.523], [0.285, 1.728, 5.698], [6.117, 7.523, 0.908], [3.733, 0.007, 4.965], [8.196, 1.436, 9.643], [4.844, 8.151, 0.818], [6.101, 7.893, 5.105], [6.769, 3.895, 1.494], [0.519, 3.361, 7.542], [9.161, 1.812, 8.663], [3.87, 4.837, 6.424], [7.053, 8.755, 3.174], [3.77, 7.957, 6.183], [3.594, 3.894, 1.679], [0.26, 4.78, 0.705], [4.331, 4.533, 4.96], [3.492, 3.547, 7.133], [4.435, 3.261, 8.11], [1.407, 7.783, 6.888], [9.61, 0.779, 7.727], [9.629, 6.318, 4.555], [0.376, 6.118, 5.563], [5.3, 2.92, 3.36], [9.464, 6.789, 7.732], [1.215, 9.142, 7.111], [2.61, 8.835, 1.826], [3.181, 3.75, 4.248], [1.398, 0.196, 3.599], [9.157, 7.827, 2.298], [8.109, 6.229, 7.653], [9.924, 1.781, 4.287], [1.141, 4.312, 1.737], [4.265, 1.8, 3.248], [0.699, 9.316, 0.148], [0.988, 4.772, 3.137], [5.053, 5.334, 7.237], [3.193, 9.686, 9.88], [8.455, 2.03, 4.438], [10.097, 8.901, 9.075], [7.215, 8.311, 0.564], [4.511, 8.532, 3.24], [9.574, 6.396, 2.213], [6.883, 3.875, 4.749], [5.869, 8.447, 3.841], [8.252, 0.151, 0.0], [8.126, 1.485, 5.657], [5.726, 1.405, 9.453], [6.44, 6.246, 1.451], [1.622, 5.393, 5.386], [2.672, 7.155, 6.605], [6.727, 3.48, 0.017], [3.562, 9.28, 3.835], [9.685, 7.487, 8.969], [8.427, 7.243, 4.567], [9.279, 7.015, 0.053], [7.178, 6.617, 6.742], [4.428, 4.819, 1.139], [3.888, 3.231, 2.943], [2.585, 2.539, 6.461], [5.712, 6.451, 6.831], [10.043, 5.738, 3.312], [2.325, 9.454, 3.066], [6.602, 2.809, 2.577], [0.277, 6.883, 6.785], [5.564, 3.727, 4.586], [7.377, 7.338, 5.495], [2.27, 3.793, 1.137], [3.721, 1.071, 8.171], [3.068, 2.477, 5.074], [2.507, 9.917, 7.117], [8.704, 8.124, 0.874], [5.082, 7.46, 6.013], [9.366, 9.364, 0.3], [0.084, 9.706, 7.869], [3.657, 1.399, 4.539], [3.438, 9.774, 8.383], [9.351, 1.231, 6.379], [5.804, 5.057, 1.523], [4.632, 1.969, 8.732], [6.296, 4.27, 9.199], [0.32, 1.042, 3.245], [4.634, 9.335, 0.08], [8.22, 8.037, 3.424]], "H": [[7.78, 4.3, 1.621], [9.077, 3.909, 8.894], [0.461, 4.406, 9.861], [7.124, 1.412, 6.069], [7.022, 9.431, 2.34], [7.489, 6.166, 1.687], [4.453, 1.091, 2.445], [4.235, 9.078, 8.123], [8.438, 3.737, 3.28], [1.571, 0.311, 4.661], [3.039, 0.581, 0.08], [1.128, 4.216, 7.85], [10.096, 8.385, 2.464], [7.737, 5.754, 8.56], [4.448, 5.516, 4.471], [9.977, 1.033, 2.269], [6.734, 1.811, 2.147], [2.205, 3.606, 0.066], [7.397, 4.47, 5.495], [4.035, 5.454, 0.342]]}}, "run_times": ["melt and quenches on learned NEPs in LAMMPS, and an anneal on PET-MAD-S 1.6, 6 runs (110 to 117 atoms): 5,943 to 7,850 s each on 4 vCPUs (AMD EPYC).", "r²SCAN+rVV10 relaxation in VASP, 5 runs (110 to 117 atoms): 297 to 909 s each on 16 vCPUs (AMD EPYC, Intel Xeon).", "a step, with no result, 3 runs: 48 to 79 s each on 16 vCPUs (AMD EPYC, Intel Xeon).", "r²SCAN+rVV10 elastic constants in VASP, 5 runs (110 to 117 atoms): 565 to 932 s each on 16 vCPUs (AMD EPYC, Intel Xeon).", "HSE06 levels in VASP, 3 runs (116 to 117 atoms): 67 to 111 s each on 16 vCPUs (AMD EPYC, Intel Xeon).", "r²SCAN optical spectrum in VASP, 3 runs (116 to 117 atoms): 314 to 498 s each on 16 vCPUs (AMD EPYC, Intel Xeon)."]}